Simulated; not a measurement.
{"formula": "LiMgIrH6", "space_group": "P-43m", "property": "refractive index and optical absorption", "method": {"name": "r²SCAN by independent particles, moved to HSE06's gap, without excitons, local fields, phonons or spin–orbit coupling", "program": "dft", "known_error": "In our tests on 54 crystals with direct gaps over 1.2 eV, it missed the refractive index measured below the gap by 3% on average, while Abbe numbers were about a quarter too high, and absorption near the edge was often only half the measured."}, "notes": ["If p, d or f levels of Ir form a band edge, spin–orbit coupling mixes them, which can brighten a weak or forbidden transition, though not one that parity forbids.", "If this gap lies between the filled and the empty d levels of Ir, excitations within that shell can absorb light far below it.", "The onsets share the error of HSE06's gap. In our tests on nine compounds of Pd, Pt or Ir without moments, none an oxide, fluoride or chloride, HSE06 missed the measured gap by 0.3 eV on average, either way.", "The remaining notes are on the crystal's structure and ground state.", "The gap in r²SCAN is typically 20 to 30% too narrow, by our tests."], "caution": "Some of these results are doubtful; see the notes after them.", "values": {"refractive_index_at_long_wavelengths": 2.07, "electronic_permittivity": 4.27, "refractive_index_at_589_nm": 2.11, "abbe_number": 34, "onset_of_direct_absorption_at_1_per_μm_eV": 5.55, "onset_above_band_gap_eV": 0.97, "onset_of_direct_absorption_at_10_per_μm_eV": 6.11, "direct_absorption_at_589_nm_per_μm": 0, "efficiency_of_an_ideal_solar_cell_0.5_μm_thick_by_direct_absorption_percent": 0.0}, "structure": {"cell": {"a": 6.641}, "sites": [["Li", "1a", 0, 0, 0], ["Li", "3d", 0.5, 0, 0], ["Mg", "1b", 0.5, 0.5, 0.5], ["Mg", "3c", 0, 0.5, 0.5], ["Ir", "4e", 0.2578, 0.2578, 0.2578], ["H", "12i", 0.2495, 0.2495, 0.506], ["H", "12i", 0.2516, 0.2516, 0.0095]], "relaxed_in": "r²SCAN", "starting_structure": "a calculated one from the Materials Project"}, "ground_state": {"method": "r²SCAN", "program": "dft", "energy_above_hull_meV_per_atom": 0, "magnetic_order": "none"}, "notes_on_the_results": {"notes": ["Every transition is moved up by 0.80 eV, which makes the least direct gap 5.06 eV, as in HSE06. The band gap in HSE06 is 4.58 eV, and without phonons nothing is absorbed between the two.", "The transition across r²SCAN's least direct gap, at Γ, is weak: its Kane energy 2|p|²/m is 0.03 eV, as a mean over polarisations. Several states lie at each end, and the Kane energy is summed over those at one end. The first transition at that point whose mean Kane energy is 1 eV or more lies 1.49 eV higher.", "Direct absorption that is under 1 per μm, but can still matter in a thick piece, begins at the least direct gap of 5.06 eV.", "Up to 12 eV, the mean ε₂, smoothed by 0.1 eV, has peaks of 9.3 at 6.8 eV and 8.9 at 9.7 eV.", "Spin–orbit coupling, which is left out, narrows the least direct gap by 0.18 eV, and may move the onsets by as much."]}, "run_times": {"this_property": ["HSE06 single point with band energies (36 atoms, 3×3×3 k-mesh, bands at 4 k-points): 14 s on 16 vCPUs (AMD EPYC).", "r²SCAN single point with independent-particle optics (36 atoms, 54 k-points, 170 bands, k·p interpolation between the k-points): 68 s on 4 vCPUs (AMD EPYC).", "r²SCAN single point with independent-particle optics (36 atoms, 54 k-points, 1 k-point for the optics, 72 empty bands): 19 s on 4 vCPUs (AMD EPYC).", "Together these used 9.5 vCPU-minutes."]}}